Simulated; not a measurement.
{"formula": "Ba2TeSe", "space_group": "R-3m", "property": "Seebeck coefficient against doping and temperature", "of": {"carriers": "holes"}, "method": {"name": "Boltzmann equation at a constant relaxation time, on r²SCAN's bands with spin–orbit coupling and without rVV10", "program": "The DFT code and BoltzTraP2 26.3.1", "known_error": "In our only tests with gaps over 1 eV in r²SCAN, on three oxides and TiCoSb, whose gaps reach 2.2 eV, it fell short of all 14 measured coefficients, typically by a third."}, "notes": ["BoltzTraP2 interpolated the bands from 202 k-points that symmetry leaves distinct, and misses further points near the edges by about 1 meV.", "Each mass is that of one parabolic band with as many holes and the same conductivity or Seebeck coefficient.", "The values without an axis are for grains of all orientations side by side.", "While one sign of carrier conducts, the coefficient depends on how the relaxation time changes with energy, and not on its length. The second set of values has scattering in proportion to the density of states, which in doped crystals missed measurements by more, nearly always falling short, and sometimes had the wrong sign.", "Doping only moves the Fermi level in the static crystal's bands, which is crude at 10²¹ per cm³. Phonon drag and polarons are left out, and whether the crystal can be so doped or so heated isn't calculated.", "The remaining notes are on the crystal's structure and ground state.", "The gap in r²SCAN+rVV10 is typically 20 to 30% too narrow, by our tests.", "With spin–orbit coupling a gap in r²SCAN+rVV10 is usually too narrow, so it needn't be nearer the real one than the gap without."], "caution": "Some of these results are doubtful; see the notes after them.", "values": {"net_doping_per_cm3": [1e+18, 1e+19, 1e+20, 1e+21], "seebeck_coefficient_microvolt_per_K": {"300 K": [438, 251, 119, 51], "600 K": [582, 387, 215, 100], "900 K": [670, 473, 286, 136]}, "seebeck_coefficient_with_scattering_by_density_of_states_microvolt_per_K": {"300 K": [350, 165, 44, -4], "600 K": [469, 275, 108, 13], "900 K": [548, 351, 168, 38]}, "seebeck_coefficient_by_axis_microvolt_per_K": {"a": {"300 K": [434, 247, 116, 54], "600 K": [580, 385, 214, 105], "900 K": [672, 475, 288, 142]}, "c": {"300 K": [451, 264, 128, 41], "600 K": [590, 395, 217, 85], "900 K": [666, 468, 278, 119]}}, "conductivity_over_relaxation_time_1e18_per_ohm_m_s": {"300 K": [0.042, 0.4, 3.4, 25], "600 K": [0.033, 0.33, 3.0, 23], "900 K": [0.027, 0.27, 2.6, 21]}, "conductivity_over_relaxation_time_by_axis_1e18_per_ohm_m_s": {"a": {"300 K": [0.048, 0.46, 3.7, 27], "600 K": [0.037, 0.37, 3.3, 26], "900 K": [0.03, 0.3, 2.9, 23]}, "c": {"300 K": [0.029, 0.29, 2.7, 20], "600 K": [0.026, 0.26, 2.5, 18], "900 K": [0.021, 0.21, 2.0, 15]}}, "undoped_seebeck_coefficient_microvolt_per_K": {"900 K": -482}, "undoped_seebeck_coefficient_with_scattering_by_density_of_states_microvolt_per_K": {"900 K": -481}, "undoped_seebeck_coefficient_by_axis_microvolt_per_K": {"a": {"900 K": -434}, "c": {"900 K": -591}}, "undoped_conductivity_over_relaxation_time_1e18_per_ohm_m_s": {"900 K": 0.00012}, "undoped_conductivity_over_relaxation_time_by_axis_1e18_per_ohm_m_s": {"a": {"900 K": 0.00013}, "c": {"900 K": 0.00011}}, "undoped_carriers_of_each_sign_per_cm3": {"900 K": 1300000000000000.0}, "fermi_level_below_the_valence_band_top_eV": {"300 K": [-0.06, 0.0, 0.1, 0.29], "600 K": [-0.2, -0.08, 0.06, 0.26], "900 K": [-0.38, -0.2, -0.01, 0.23]}, "conductivity_mass_in_electron_masses": {"300 K": [0.67, 0.7, 0.83, 1.1], "600 K": [0.85, 0.86, 0.92, 1.2], "900 K": [1.0, 1.0, 1.1, 1.4]}, "seebeck_mass_in_electron_masses": {"300 K": [0.65, 0.69, 0.96, 1.7], "600 K": [1.0, 1.0, 1.2, 1.8], "900 K": [1.3, 1.3, 1.4, 1.8]}, "highest_power_factor_over_relaxation_time_1e10_W_per_m_K2_s": {"300 K": 6.4, "600 K": 23, "900 K": 38}, "doping_at_that_power_factor_per_cm3": {"300 K": 1e+21, "600 K": 1e+21, "900 K": 1e+21}, "seebeck_coefficient_at_that_power_factor_microvolt_per_K": {"300 K": 51, "600 K": 100, "900 K": 136}, "with_a_coefficient_of_at_least_100_microvolt_per_K": {"highest_power_factor_over_relaxation_time_1e10_W_per_m_K2_s": {"300 K": 5.4}, "doping_at_that_power_factor_per_cm3": {"300 K": 2e+20}, "seebeck_coefficient_at_that_power_factor_microvolt_per_K": {"300 K": 101}}, "gap_of_these_bands_eV": 1.79}, "structure": {"cell": {"a": 4.81, "c": 23.646}, "sites": [["Ba", "6c", 0, 0, 0.2451], ["Te", "3a", 0, 0, 0], ["Se", "3b", 0, 0, 0.5]], "relaxed_in": "r²SCAN+rVV10", "starting_structure": "a calculated one from the Alexandria database"}, "ground_state": {"method": "r²SCAN+rVV10", "program": "dft", "energy_above_hull_meV_per_atom": 12, "magnetic_order": "none"}, "notes_on_the_results": {"notes": ["The bands have a gap of 1.79 eV, against a gap of 2.01 eV without spin–orbit coupling.", "Within 0.3 eV of their top, the valence bands have maxima at Γ (one valley) and at Γ (one valley, 0.12 eV lower).", "The undoped values hang on the gap, and the coefficient above all on the assumption that electrons and holes have the same relaxation time. At 900 K they hold only for a perfect crystal, since a real one's defects can outnumber so few carriers. At 900 K the coefficient can be tens of μV/K off, since the sums count no state over 18 kT from the Fermi level. At 300 and 600 K the gap is too wide for the sums to give them.", "The highest power factor is sought among the dopings of 10¹⁷ to 10²¹ per cm³ that give the coefficient the carriers' own sign, and leave the Fermi level within 0.5 eV of the gap. At 300, 600 and 900 K it is still rising at one of those limits. At 300 K its coefficient is under 100 μV/K in size, so the carriers' own conduction of heat would leave a poor thermoelectric."]}, "run_times": {"this_property": ["r²SCAN single point, 2 runs (4 atoms): 5 s (64 k-points) and 7 s (256 k-points) on 4 vCPUs (AMD EPYC).", "r²SCAN single point with band energies, 2 runs (4 atoms, 64 k-points): 6 s (bands at 9 k-points) and 9 s (bands at 48 k-points) on 4 vCPUs (AMD EPYC).", "r²SCAN+SOC single point with band energies (4 atoms, 64 k-points, bands at 35 k-points): 17 s on 4 vCPUs (Intel Xeon).", "r²SCAN+SOC single point with band energies, 2 runs (4 atoms, 64 k-points): 10 s (bands at 99 k-points) and 11 s (bands at 108 k-points) on 16 vCPUs (AMD EPYC).", "BoltzTraP2, band interpolation and Boltzmann transport (4 atoms, 4 bands, 202 irreducible k-points): 3 s on 4 vCPUs (Intel Xeon).", "BoltzTraP2, band interpolation and search for valleys (4 atoms, 4 bands, 202 irreducible k-points): 2 s on 4 vCPUs (Intel Xeon).", "Together these used 8.9 vCPU-minutes."]}}